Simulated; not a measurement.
{"formula": "YBi(PO4)2", "space_group": "I-4m2", "property": "band gap", "method": {"name": "HSE06, without phonons or spin–orbit coupling, but for the values that name the coupling", "program": "dft", "known_error": "In our tests on 56 compounds of Tl, Pb or Bi, HSE06 without spin–orbit coupling missed the measured gap by 0.5 eV on average, and was usually too wide."}, "notes": ["The change that spin–orbit coupling makes to the gap is from HSE06 made self-consistent with it.", "In our tests on 16 gaps under 4 eV, HSE06 with the coupling was 0.2 eV narrower than measured on average, and it can be 1 eV narrower in an ionic crystal.", "Coordinates of k are in the reciprocal axes of the conventional cell."], "structure": {"cell": {"a": 7.015, "c": 6.11}, "sites": [["Y", "2a", 0, 0, 0], ["Bi", "2c", 0, 0.5, 0.25], ["P", "2b", 0, 0, 0.5], ["P", "2d", 0, 0.5, 0.75], ["O", "8i", 0.1696, 0, 0.6606], ["O", "8i", 0.3247, 0, 0.0966]], "relaxed_in": "r²SCAN", "starting_structure": "a calculated one, made by putting other elements into a structure from the Materials Project or the Crystallography Open Database and relaxing it with the learned potential PET-OMat"}, "values": {"band_gap_eV": 6.24, "gap_type": "direct", "valence_top_at": "zone-boundary point k = (0.5, 0.5, 0)", "conduction_bottom_at": "zone-boundary point k = (0.5, 0.5, 0)", "least_direct_gap_eV": 6.24, "band_gap_with_spin_orbit_eV": 4.96, "gap_type_with_spin_orbit": "indirect", "least_direct_gap_with_spin_orbit_eV": 5.04}, "ground_state": {"method": "r²SCAN", "program": "dft", "energy_above_hull_meV_per_atom": 22, "band_gap_eV": 5.44, "band_gap_with_spin_orbit_eV": 4.18, "magnetic_order": "none"}, "run_times": {"this_property": ["HSE06 single point with band energies, 2 runs (12 atoms, bands at 2 k-points): 15 s (3×3×3 k-mesh) and 18 s (32 k-points) on 16 vCPUs (AMD EPYC).", "HSE06+SOC single point with band energies (12 atoms, 3×3×3 k-mesh, bands at 2 k-points): 78 s on 16 vCPUs (AMD EPYC).", "Together these used 30 vCPU-minutes."]}}